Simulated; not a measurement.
{"formula": "ScVO4", "space_group": "I4_1/a", "property": "point defect", "of": {"defect": "interstitial Sc"}, "method": {"name": "HSE06 supercell at one k-point, with the atoms held where r²SCAN left them after a search in PBEsol, and corrected for its size", "program": "VASP 6.6.1, with our DFT code for the band gap and the permittivities, and pydefect 0.10.1 for the correction", "known_error": "This sort of defect wasn't checked systematically, but donors' levels deeper than 0.1 eV were 0.3 eV from measured ones on average, and anion vacancies' 0.5 eV."}, "notes": ["Charges from +3 to −1 were calculated, in a supercell of 96 atoms whose images lie 9.7 Å apart. There, at one mean-value k-point, away from Γ, VASP relaxed 14 defect structures with PBEsol, and then, with r²SCAN, the best at each charge that the defect held. A relaxation stops, often at its first step in the second functional, once it is predicted to gain under 4 meV more in the first or 8 meV in the second, and that gain is counted. One that runs out of steps may have up to 50 meV left. The size correction (after Kumagai and Oba) uses a static permittivity of 16 to 25 by axis.", "Where Sc has a partly filled d or f shell, its levels are less sure, since its structures and spins are r²SCAN's, and a hybrid too can misplace such a shell.", "Each charge's spin was chosen in PBEsol, at a k-point that splits degenerate levels, so a higher one may be the true one. Only its likeliest places were calculated, so a lower one may have been missed. Only the nearest neighbours are listed, so longer bonds may be left out.", "In such a compound of V, HSE06's gap may be too wide as well as too narrow, and the levels' depths err with it.", "The remaining notes are on the crystal's structure and ground state.", "In our tests on thirteen oxides of pentavalent V, the gap in r²SCAN was from 13% narrower than the measured one to 30% wider, and more often wider."], "caution": "Some of these results are doubtful; see the notes after them.", "structure": {"origin_choice": 2, "cell": {"a": 4.851, "c": 10.621}, "sites": [["Sc", "4a", 0, 0.25, 0.125], ["V", "4b", 0, 0.25, 0.625], ["O", "16f", 0.1617, 0.0111, 0.2928]], "relaxed_in": "r²SCAN", "starting_structure": "a calculated one from the Open Quantum Materials Database"}, "values": {"host_band_gap_eV": 3.98, "stable_charges": [3, 2, 0], "transition_levels": [{"charges": "+3/+2", "above_valence_band_eV": 1.64, "below_conduction_band_eV": 2.34}, {"charges": "+2/0", "above_valence_band_eV": 2.45, "below_conduction_band_eV": 1.53}]}, "ground_state": {"method": "r²SCAN", "program": "our DFT code", "energy_above_hull_meV_per_atom": 24, "magnetic_order": "none"}, "notes_on_the_results": {"notes": ["VASP then ran HSE06 on four of the defect's structures and on the perfect cell, with the atoms held. Those are the states that were stable in r²SCAN or might become so, and the hybrid hasn't tested any other charge. The valence-band top is the perfect cell's highest level, moved by r²SCAN's step from its k-point to the true top, and the gap of 4.0 eV is HSE06's by our DFT code.", "As the Fermi level rises through the gap, the defect's charge goes from +3 to +2, then 0. (+3/+2) lies 1.64 eV above the valence-band top and 2.34 eV below the conduction-band bottom. (+2/0) lies 2.45 eV above the valence-band top and 1.53 eV below the conduction-band bottom. It takes more than one electron at once (negative U), and there the charge +1 lies 0.26 eV higher. No negative state was found to be stable in the gap.", "Counting from the valence-band top, the study from r²SCAN's energies, in the same gap, has (+3/+2) at 2.00 eV; (+2/+1) at 2.78 eV; (+1/0) at 2.83 eV.", "At a charge of +3, it has 6 O at 2.00 to 2.06 Å. At a charge of +2, with one unpaired electron and 88% of the atoms' spin on one V, it has 6 O at 1.96 to 2.08 Å. At a charge of 0, with three unpaired electrons and 90% of the atoms' spin on three V, it has 6 O at 1.98 to 2.07 Å.", "At a charge of +1, HSE06 leaves a force of 1.8 eV/Å, net of any in the perfect cell, on an atom of a localised state that misses being stable by 0.26 eV, so that state might gain up to some tenths of an eV by relaxing.", "The remaining notes are on the crystal's structure and ground state.", "The crystal lies 24 meV per atom above another structure of this formula, a measured one (COD 4501809) in space group I4_1/amd."]}, "run_times": {"this_property": ["Our DFT code, r²SCAN single point (12 atoms, 75 k-points): 4 s on 4 vCPUs (AMD EPYC).", "Our DFT code, HSE06 single point with band energies (12 atoms, 75 k-points, bands at 1 k-point): 24 s on 16 vCPUs (AMD EPYC).", "Our DFT code, r²SCAN single point with band energies (12 atoms, 147 k-points, bands at 4 k-points): 6 s on 4 vCPUs (AMD EPYC).", "Our DFT code, r²SCAN DFPT Γ-point phonons, permittivity and Born charges with their ground state (12 atoms, 128 k-points, further k-points of its own for the field's response): 15 s on 16 vCPUs (AMD EPYC).", "pydefect, finite-size charge corrections, 18 runs: 2 to 3 s each on 4 vCPUs, summing to 45 s.", "Its runs, timed or not, include those on the perfect crystal, and the semilocal search for the defect's structures."]}}